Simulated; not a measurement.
{"formula": "Sc2NiGe3", "space_group": "Cm", "property": "orbital make-up of the electronic states", "method": {"name": "r²SCAN, with Löwdin's projections of the states", "program": "our DFT code", "known_error": "In our tests on 61 crystals, our DFT code and VASP agreed within 0.05 eV on a centre and 1 point on a share nine times in ten, but another choice of orbitals often changes a share by 10 to 60% of itself, and typically moves a centre by 0.1 eV, or by 0.3 for an early metal's d and 0.7 for a metal's p."}, "notes": ["Our DFT code projects the states on free atoms' orbitals, made orthogonal by Löwdin's method, and our own script averages over energy, so counts and shares are approximate.", "A shell's centre is the mean energy of the middle 80% of its filled states, over all its element's atoms, and its marks are the means around their 10% and 90% points. Its count includes its share of the bonds, so a formally empty shell has one too.", "Energies are from the Fermi level, and states are counted down to −12 eV, or −17 for Sc 3d, Ge 4s and Ge 4p. A shell may have gaps between its marks, so its centre is a mean and needn't be a level. Weight in a distant band can pull a mark far out, and the centre too.", "Densities of states are of both spins, and are converged to about 5%, except beside narrow peaks and in dips. Those at the Fermi level are averaged over about 0.1 eV, so beside a steep edge they take in its tail.", "The rest of the states lies in shells that aren't named, such as most elements' outer s, or in no orbital, as between the atoms. Most metals' empty p shells aren't projected on, so their neighbours' counts and shares take in part of that weight.", "The d shell of Sc is wide enough to take in part of the neighbours' states, so its weight in the filled states and at the Fermi level can be too high."], "structure": {"cell": {"a": 9.999, "b": 4.028, "c": 6.504, "beta": 129.9}, "sites": [["Sc", "2a", 0, 0, 0], ["Sc", "2a", 0.1248, 0, 0.6111], ["Ni", "2a", 0.3885, 0, 0.5576], ["Ge", "2a", 0.4017, 0, 0.2025], ["Ge", "2a", 0.6767, 0, 0.9438], ["Ge", "2a", 0.7436, 0, 0.4301]], "relaxed_in": "r²SCAN", "starting_structure": "a calculated one from the Alexandria database"}, "values": {"filled_shells": {"Sc 3d": {"electrons_per_atom": 2.0, "centre_eV": -2.0, "lower_mark_eV": -6.8, "upper_mark_eV": -0.2}, "Ni 3d": {"electrons_per_atom": 8.9, "centre_eV": -2.3, "lower_mark_eV": -3.6, "upper_mark_eV": -1.1}, "Ge 4s": {"electrons_per_atom": 1.4, "centre_eV": -9.03, "lower_mark_eV": -11.6, "upper_mark_eV": -4.0}, "Ge 4p": {"electrons_per_atom": 3.0, "centre_eV": -3.55, "lower_mark_eV": -7.6, "upper_mark_eV": -0.9}}, "states_at_the_fermi_level_per_eV_per_atom": 0.6, "mean_states_per_eV_per_atom_in_ranges_from_the_fermi_level": {"−1.5 to 0 eV": 0.58, "−0.3 to 0 eV": 0.55, "0 to 0.3 eV": 0.56, "0 to 1.5 eV": 0.46}, "shares_at_the_fermi_level_percent": {"Sc 3d": 51, "Ge 4p": 25, "Ni 3d": 15, "Ge 4s": 4, "the rest": 6}, "states_at_the_fermi_level_per_eV_per_atom_of_its_element": {"Sc 3d": 0.92, "Ni 3d": 0.53, "Ge 4s": 0.046, "Ge 4p": 0.31}}, "ground_state": {"method": "r²SCAN", "program": "our DFT code", "energy_above_hull_meV_per_atom": 82, "magnetic_order": "none"}, "notes_on_the_results": {"notes": ["Within 1.5 eV of the Fermi level the density of states, per eV and atom and averaged over about 0.1 eV, is highest (0.68) at −1.00 eV. Within 1.5 eV of the Fermi level it is lowest (0.28) at +0.85 eV."]}, "run_times": {"this_property": ["Our DFT code, r²SCAN single point with density of states (6 atoms, 10×10×10 k-mesh, 19×19×19 k-mesh for the density of states): 56 s on 16 vCPUs (AMD EPYC)."]}}